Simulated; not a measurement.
{"formula": "CsRbHgBr4", "space_group": "P2_1/m", "property": "phonon spectrum", "method": {"name": "harmonic phonons by finite displacements in r²SCAN+rVV10", "program": "Our DFT code for the forces and phonopy 4.13 for the interpolation, with our own scripts for the force constants and sums", "known_error": "In our tests of r²SCAN, 11 of 136 crystals with a measured structure had an imaginary mode, and in 7 crystals whose lowest mode was at 20i to 73i cm⁻¹, VASP's lay within 9 cm⁻¹ of it."}, "notes": ["The force constants are from frozen waves at 8 distinct wavevectors, on a superlattice that is at least 14 Å across.", "The LO–TO splitting is from Born charges and ε∞ found by perturbation theory in our DFT code with r²SCAN.", "The optical frequencies at Γ are without the shift of the longitudinal modes.", "The zone's boundary is listed only where a wave doubles the cell.", "The dispersion's lines are in the reciprocal axes of the conventional cell, and run from Γ up to the wave that doubles the primitive cell. A point with * is interpolated, which is least sure for the lowest branches, and can make a real mode imaginary. At ζ = 0 the longitudinal modes have their shift for that direction.", "A negative frequency is an imaginary one.", "Wavevectors q are in the reciprocal axes of the conventional cell.", "The values leave out spin–orbit coupling.", "The remaining notes are on the crystal's structure and ground state.", "The gap of a halide in r²SCAN+rVV10 is typically 25 to 35% too narrow, by our tests."], "caution": "Some of these results are doubtful; see the notes after them.", "structure": {"cell": {"a": 7.048, "b": 7.673, "c": 10.414, "beta": 111.94}, "sites": [["Cs", "2e", 0.2076, 0.25, 0.4144], ["Rb", "2e", 0.3057, 0.25, 0.9628], ["Hg", "2e", 0.6949, 0.25, 0.7863], ["Br", "2e", 0.9167, 0.25, 0.6369], ["Br", "2e", 0.8821, 0.25, 0.059], ["Br", "4f", 0.4447, 0.519, 0.7305]], "relaxed_in": "r²SCAN+rVV10", "starting_structure": "a calculated one from the Alexandria database"}, "values": {"has_imaginary_modes": true, "most_imaginary_frequency_cm-1": -18, "most_imaginary_at": "q = (1/2, 0, 0)", "highest_frequency_cm-1": 188, "optical_frequencies_at_gamma_cm-1": [-13, 10, 16, 25, 29, 34, 35, 36, 37, 37, 45, 45, 45, 46, 51, 52, 53, 55, 57, 59, 64, 68, 68, 71, 72, 73, 76, 80, 82, 91, 94, 151, 152, 154, 161, 173, 173, 175, 176], "highest_longitudinal_frequency_at_gamma_cm-1": 188, "frequencies_at_zone_boundary_cm-1": {"q = (1/2, 0, 0)": [-18, 4, 16, 22, 26, 30, 33, 33, 33, 35, 36, 36, 40, 41, 41, 45, 48, 48, 51, 52, 55, 56, 59, 60, 68, 68, 69, 71, 75, 77, 87, 88, 93, 96, 151, 151, 158, 159, 173, 173, 178, 182], "q = (1/2, 0, 1/2)": [-18, 5, 8, 10, 16, 20, 30, 33, 33, 35, 36, 37, 38, 38, 46, 47, 48, 48, 51, 55, 60, 61, 62, 65, 66, 67, 70, 72, 75, 78, 86, 87, 89, 93, 151, 151, 156, 158, 172, 174, 176, 185], "q = (0, 0, 1/2)": [-10, 15, 18, 18, 20, 20, 31, 32, 33, 33, 34, 41, 42, 42, 43, 44, 45, 51, 52, 53, 56, 57, 58, 60, 61, 66, 68, 70, 75, 76, 80, 87, 94, 103, 151, 151, 155, 166, 173, 173, 179, 181], "q = (1/2, 1/2, 1/2)": [2, 2, 20, 20, 26, 26, 31, 31, 35, 35, 39, 39, 41, 41, 45, 45, 49, 49, 54, 54, 61, 61, 62, 62, 71, 71, 74, 74, 75, 75, 82, 82, 88, 88, 154, 154, 166, 166, 168, 168, 178, 178], "q = (0, 1/2, 0)": [11, 11, 16, 16, 22, 22, 31, 31, 34, 34, 41, 41, 42, 42, 46, 46, 53, 53, 55, 55, 56, 56, 63, 63, 69, 69, 73, 73, 77, 77, 80, 80, 90, 90, 153, 153, 166, 166, 171, 171, 175, 175], "q = (0, 1/2, 1/2)": [16, 16, 19, 19, 28, 28, 31, 31, 35, 35, 39, 39, 43, 43, 47, 47, 50, 50, 55, 55, 56, 56, 61, 61, 68, 68, 73, 73, 75, 75, 81, 81, 91, 91, 154, 154, 166, 166, 168, 168, 178, 178], "q = (1/2, 1/2, 0)": [16, 16, 19, 19, 29, 29, 32, 32, 36, 36, 39, 39, 42, 42, 44, 44, 49, 49, 52, 52, 54, 54, 64, 64, 69, 69, 72, 72, 78, 78, 84, 84, 90, 90, 155, 155, 166, 166, 168, 168, 177, 177]}, "dispersion_cm-1": {"(ζ, 0, 0)": {"ζ = 0": [-13, 0, 0, 0, 10, 16, 25, 29, 35, 36, 37, 37, 38, 45, 45, 45, 46, 51, 52, 53, 55, 58, 59, 64, 68, 68, 71, 72, 73, 79, 82, 90, 91, 101, 151, 152, 154, 164, 173, 173, 175, 182], "ζ = 1/4*": [-16, 9, 12, 20, 20, 24, 25, 29, 32, 34, 36, 37, 41, 43, 44, 46, 47, 50, 52, 53, 55, 56, 59, 64, 68, 69, 70, 71, 73, 77, 82, 90, 92, 99, 151, 151, 155, 162, 172, 174, 176, 183], "ζ = 1/2": [-18, 4, 16, 22, 26, 30, 33, 33, 33, 35, 36, 36, 40, 41, 41, 45, 48, 48, 51, 52, 55, 56, 59, 60, 68, 68, 69, 71, 75, 77, 87, 88, 93, 96, 151, 151, 158, 159, 173, 173, 178, 182]}, "(0, ζ, 0)": {"ζ = 0": [0, 0, 0, 10, 16, 17, 25, 29, 34, 35, 36, 37, 37, 45, 45, 46, 49, 51, 52, 53, 57, 57, 59, 64, 68, 71, 72, 73, 76, 80, 80, 82, 91, 94, 152, 154, 161, 165, 173, 173, 175, 176], "ζ = 1/6*": [-3, 8, 13, 13, 15, 20, 28, 29, 34, 34, 37, 37, 39, 45, 46, 46, 50, 51, 53, 53, 57, 57, 60, 64, 69, 71, 72, 72, 77, 79, 80, 82, 90, 93, 152, 154, 161, 165, 172, 173, 175, 176], "ζ = 1/4*": [-3, 12, 14, 15, 16, 24, 29, 30, 33, 34, 36, 39, 40, 44, 46, 46, 52, 52, 53, 54, 56, 58, 60, 64, 69, 70, 72, 73, 77, 79, 79, 82, 90, 92, 152, 154, 162, 166, 172, 172, 175, 176], "ζ = 1/2": [11, 11, 16, 16, 22, 22, 31, 31, 34, 34, 41, 41, 42, 42, 46, 46, 53, 53, 55, 55, 56, 56, 63, 63, 69, 69, 73, 73, 77, 77, 80, 80, 90, 90, 153, 153, 166, 166, 171, 171, 175, 175]}, "(0, 0, ζ)": {"ζ = 0": [-13, 0, 0, 0, 10, 16, 25, 29, 35, 36, 36, 37, 37, 45, 45, 46, 46, 51, 52, 53, 55, 57, 59, 64, 68, 68, 71, 73, 76, 79, 80, 82, 91, 104, 151, 152, 154, 167, 173, 174, 175, 183], "ζ = 1/4*": [-12, 9, 10, 13, 21, 24, 24, 26, 33, 35, 36, 39, 40, 43, 44, 45, 46, 51, 52, 54, 57, 57, 60, 63, 65, 67, 68, 71, 76, 76, 80, 86, 92, 104, 151, 151, 155, 166, 173, 173, 177, 182], "ζ = 1/2": [-10, 15, 18, 18, 20, 20, 31, 32, 33, 33, 34, 41, 42, 42, 43, 44, 45, 51, 52, 53, 56, 57, 58, 60, 61, 66, 68, 70, 75, 76, 80, 87, 94, 103, 151, 151, 155, 166, 173, 173, 179, 181]}}, "density_of_states": {"bin_width_cm-1": 10, "percent_of_modes": [2, 6, 7, 13, 12, 12, 9, 10, 5, 3, 0, 0, 0, 0, 0, 6, 4, 7, 1], "percent_imaginary": 1.2}, "mean_frequency_cm-1": null, "zero_point_energy_meV_per_atom": null, "vibrational_entropy_J_per_K_mol_atoms": null, "isochoric_heat_capacity_J_per_K_mol_atoms": null}, "ground_state": {"method": "r²SCAN+rVV10", "program": "our DFT code", "energy_above_hull_meV_per_atom": 7, "magnetic_order": "none"}, "notes_on_the_results": {"notes": ["There are imaginary modes at 4 of the 8 wavevectors that were calculated. The lowest calculated mode is 18i cm⁻¹ at q = (1/2, 0, 0). It has 86% of its kinetic energy on Br and 12% on Rb, and moves the atoms mostly along b. Br moves furthest. So the crystal would probably distort at 0 K, unless zero-point motion prevents it. Heat can make such a structure stable, which harmonic phonons can't show.", "The sums over the modes don't count as values, since they need every mode to be real. With every imaginary mode, which is 1.2% of all, taken as a real one of the same size, the sums over the zone give a mean frequency of 72 cm⁻¹, a zero-point energy of 13.5 meV per atom, and at 298 K an entropy of 57.6 and a heat capacity of 24.6 J/(K·mol of atoms). The lowest gap in the spectrum runs from 105 to 151 cm⁻¹."]}, "run_times": {"this_property": ["Our DFT code, r²SCAN+rVV10 single point (14 atoms, 48 k-points): 39 s on 4 vCPUs (Intel Xeon).", "Our DFT code, r²SCAN+rVV10 single point, 109 runs: from 9 s (14 atoms, 48 k-points) to 49 s (28 atoms, 24 k-points) on 16 vCPUs, summing to 49 min.", "Our DFT code, r²SCAN DFPT permittivity and Born charges with their ground state (14 atoms, 30 k-points, further k-points of its own for the field's response): 39 s on 16 vCPUs (Intel Xeon).", "phonopy, phonon spectrum and thermal properties from given force constants (14 atoms): 4 s on 4 vCPUs (AMD EPYC).", "phonopy, phonon density of states from given force constants (14 atoms): 2 s on 4 vCPUs (AMD EPYC).", "phonopy, phonon dispersion from given force constants (14 atoms): 2 s on 4 vCPUs (AMD EPYC).", "Together these used 13 vCPU-hours."]}}